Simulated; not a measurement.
{"formula": "TiTaNi6", "space_group": "P-6m2", "property": "Bader charges", "method": {"name": "r²SCAN, with Bader's analysis of the density", "program": "our DFT code", "known_error": "In our tests on over 100 crystals, our DFT code's and VASP's mean charges of an element differed by 0.01 e in the median, and by about 0.3 e at most, in perchlorates, where our DFT code's match a calculation with all the electrons."}, "notes": ["A Bader charge is not an oxidation state: in a salt it's usually smaller, and in an alloy it also counts how the atoms share the space.", "Our own script averages the atoms' charges, and gives any maximum of the density on a bond between two like atoms of a non-metal or metalloid to those atoms.", "Electrons between the atoms, as in an electride, count as an atom's unless the density has a maximum there.", "The values leave out spin–orbit coupling."], "values": {"mean_charges_e": {"Ti": 1.5, "Ta": 1.35, "Ni": -0.47}, "mean_basin_volumes_Å3": {"Ti": 9.0, "Ta": 12.4, "Ni": 12.0}}, "structure": {"cell": {"a": 5.077, "c": 4.194}, "sites": [["Ti", "1a", 0, 0, 0], ["Ta", "1d", "1/3", "2/3", 0.5], ["Ni", "3j", 0.5053, 0.4947, 0], ["Ni", "3k", 0.8296, 0.1704, 0.5]], "relaxed_in": "r²SCAN", "starting_structure": "a calculated one from the Materials Project"}, "ground_state": {"method": "r²SCAN", "program": "our DFT code", "energy_above_hull_meV_per_atom": 11, "magnetic_order": "none"}, "run_times": {"this_property": ["Our DFT code, r²SCAN single point with Bader charges (8 atoms, 1,200 k-points): 55 s on 4 vCPUs (AMD EPYC)."]}}